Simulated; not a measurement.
{"formula": "Al8Ge", "space_group": "I4/mmm", "property": "electric field gradients and quadrupole couplings", "method": {"name": "r²SCAN", "program": "dft", "known_error": "In our tests on 74 crystals, 83 quadrupole couplings of various elements lay typically 10% from the measured ones, and within 25% four times in five, though small ones can be far off."}, "notes": ["The gradients are for atoms at rest. Vzz is the tensor's principal value of largest size. A coupling is the size of eQVzz/h, for the isotope's tabulated quadrupole moment Q (Stone, IAEA, INDC(NDS)-0833, 2021). A site's number counts its element's sites in the structure's order."], "caution": "Some of these results are doubtful; see the notes after them.", "structure": {"cell": {"a": 8.491, "c": 4.024}, "sites": [["Al", "8h", 0.3313, 0.3313, 0], ["Al", "8i", 0.335, 0, 0], ["Ge", "2a", 0, 0, 0]], "relaxed_in": "r²SCAN", "starting_structure": "a calculated one from the Alexandria database"}, "values": {"sites": {"Al1": {"Vzz_1e21_V_per_m2": -0.43, "asymmetry": 0.19, "Vzz_axis": "at right angles to c", "isotope": "27Al", "quadrupole_coupling_size_MHz": 1.54, "highest_NQR_line_MHz": 0.458}, "Al2": {"Vzz_1e21_V_per_m2": 0.35, "asymmetry": 0.07, "Vzz_axis": "at right angles to c (along its bonds to Al and Ge)", "isotope": "27Al", "quadrupole_coupling_size_MHz": 1.25, "highest_NQR_line_MHz": 0.375}, "Ge": {"Vzz_1e21_V_per_m2": null}}}, "ground_state": {"method": "r²SCAN", "program": "dft", "energy_above_hull_meV_per_atom": 68, "magnetic_order": "none"}, "notes_on_the_results": {"notes": ["In 10²¹ V/m², Vzz comes out as −0.07 (asymmetry 0.00) at Ge. That isn't given as a value, since it changes much with the k-points.", "At Al2, a coarser mesh of k-points changes the gradient by 7%.", "By Löwdin's projections, Al1's p orbital along the axis of Vzz holds 0.70 electrons, and the two across it 0.67 each on average; Al2's p orbital along the axis of Vzz holds 0.66 electrons, and the two across it 0.68 each on average. These counts move charge from anions to cations, so they compare only between sites with like neighbours, and to about 0.03 electron. In our tests an imbalance of under 0.2 electron followed the gradient poorly."]}, "run_times": {"this_property": ["r²SCAN single point with electric field gradients (9 atoms, 2,880 k-points): 4 s on 16 vCPUs (AMD EPYC).", "r²SCAN single point with electric field gradients (9 atoms, 1,296 k-points): 7 s on 4 vCPUs (AMD EPYC).", "r²SCAN single point (9 atoms, 648 k-points): 8 s on 4 vCPUs (AMD EPYC).", "Together these used 2.1 vCPU-minutes."]}}